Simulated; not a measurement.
{"pair": "Hf–Hf", "atomic_numbers": [72, 72], "series": ["Short-range repulsion between Hf and another atom", "Short-range repulsion between two atoms of one element"], "about": "The energy of two neutral atoms as they're pushed together, over that of the separate atoms in the same method. It sets how an ion scatters and slows in plasma etching, sputtering and implantation. Each value is that of the lowest electronic state found with the nuclei at rest. A real collision can be too fast to stay in that state, and can eject electrons, and in a solid the neighbours change the last few eV.", "method": "All-electron calculations in PySCF, spin-unrestricted, with scalar relativity (spin-free X2C), Gaussian nuclei, density fitting and no spin–orbit coupling. The basis is Dyall's uncontracted all-electron triple-zeta one, to which we added even-tempered diffuse functions, and d and f functions in its gaps. It has no counterpoise correction. Of the functionals, r²SCAN is the main one, and only ωB97M-V has a term for dispersion.", "search": "At each distance r²SCAN searched the spins and the numbers of filled σ, π, δ and φ orbitals, in the like double-zeta basis, with real orbitals and the symmetry C2v. It moved one electron at a time, tried the neighbouring distances' configurations and orbitals, and tried opposite spins on the two atoms. The other methods ranked up to twelve of its configurations within 2 eV of its lowest, in that basis. Its own lowest few and each of theirs were then run in the triple-zeta basis, where each method gives its lowest. They all start from r²SCAN's orbitals, so they can miss a state that it puts higher or lacks, as where Hartree–Fock would part the two spins further, or slide into another of the same symmetry. No solution's stability was tested, so one may be a saddle point, and too high. For each free atom, up to eight within 2 eV were run in every method. A d-block atom was also run from every high-spin filling of its s and d orbitals, and of their hybrids. Under about 100 eV, Hartree–Fock then made a like search of its own for the pair, and gives the lower of its two results. MP2 and CCSD(T) weren't run on that search's states.", "formulas": "ZBL, Kr–C and Molière aren't calculations of this pair. They're the general screened Coulomb formulas that simulators of sputtering and implantation use, with the last two on Firsov's screening length, as in SDTrimSP's manual (Mutzke et al., report IPP 2019-02).", "numerical_checks": "A sample of 89 pairs was searched again, about twice as widely. Atoms with open d shells are the hardest to search, and there is one such atom in 39 of those pairs, and two in 14. Of the sample's 1845 distances, the second search was over 0.05 eV lower at 5 (at worst by 0.08 eV, for Mg–La at 2.2 Å, or 4% of its energy of 2.11 eV), and the first at 4 (at worst by 0.12 eV, for Br–Zr at 2 Å, or 7.1% of its energy of -1.67 eV). At 24 test geometries of 12 pairs, a much finer grid, exact integrals on the same density, and dropping fewer nearly dependent functions each moved r²SCAN's repulsion by at most 0.004 eV, and at most 0.7%.", "lab_check": "This sort of pair hasn't been checked against measurements, which we have only for pairs of noble gases. Pairs of noble gases missed our check against 26 curves of 14 pairs, which were fitted to the scattering of fast beams between 1954 and 1974, and mostly come from one review (Leonas, Sov. Phys. Usp. 15, 266 (1973)). At the middles of those curves, from 0.4 to 78 eV, r²SCAN's closest approach is off by a mean 5.4% (the mark was 5%, the signed mean is +3.7% and the worst 13%), CCSD(T)'s by 5.4% and the ZBL formula's by 9.7%. In its changes between pairs, of a mean 0.61 Å, r²SCAN is off by 21% (the mark was a third), with the right sign in 219 of the 222 over 0.1 Å.", "doubts": ["All the methods lack spin–orbit coupling, which is strong in Hf. In rough tests of six pairs with W, Pt, Pb or Bi (smeared r²SCAN without spin, in the double-zeta basis), it raised the repulsion by 8 to 48% at 2 to 5 eV, and moved it by up to 5% near 35 eV, and by at most 0.6% over 200 eV. So the last few eV are probably too low, and the free atom's spin needn't be the real one's."], "free_atoms_in_r²SCAN": {"Hf": {"spin": 2, "highest_filled_level_eV": -3.78}}, "energies_eV": [{"distance_Å": 0.4, "r²SCAN": 9854.5, "LDA": 9838.5, "PBE0": 9848.6, "ωB97M-V": 9853.6, "Hartree–Fock": 9844.9, "ZBL": 11688.4, "Kr–C": 9873.3, "Molière": 12152.7}, {"distance_Å": 0.45, "r²SCAN": 6841.4, "LDA": 6829.4, "PBE0": 6837.5, "ωB97M-V": 6841.8, "Hartree–Fock": 6833.9, "ZBL": 8194.3, "Kr–C": 6815.9, "Molière": 8703.7}, {"distance_Å": 0.5, "r²SCAN": 4834.2, "LDA": 4823.2, "PBE0": 4832.3, "ωB97M-V": 4835.6, "Hartree–Fock": 4834.5, "ZBL": 5877.5, "Kr–C": 4814.0, "Molière": 6325.0}, {"distance_Å": 0.6, "r²SCAN": 2474.1, "LDA": 2466.7, "PBE0": 2473.1, "ωB97M-V": 2475.2, "Hartree–Fock": 2472.3, "ZBL": 3188.0, "Kr–C": 2533.4, "Molière": 3446.4}, {"distance_Å": 0.7, "r²SCAN": 1319.4, "LDA": 1313.6, "PBE0": 1318.6, "ωB97M-V": 1320.1, "Hartree–Fock": 1318.2, "ZBL": 1823.4, "Kr–C": 1405.4, "Molière": 1934.3}, {"distance_Å": 0.8, "r²SCAN": 742.8, "LDA": 738.0, "PBE0": 742.8, "ωB97M-V": 744.4, "Hartree–Fock": 744.5, "ZBL": 1085.4, "Kr–C": 808.9, "Molière": 1108.7}, {"distance_Å": 0.9, "r²SCAN": 429.5, "LDA": 425.4, "PBE0": 430.1, "ωB97M-V": 431.8, "Hartree–Fock": 434.9, "ZBL": 667.3, "Kr–C": 477.9, "Molière": 645.7}, {"distance_Å": 1.0, "r²SCAN": 254.0, "LDA": 250.6, "PBE0": 254.9, "ωB97M-V": 256.4, "Hartree–Fock": 260.5, "ZBL": 421.7, "Kr–C": 287.7, "Molière": 380.7}, {"distance_Å": 1.1, "r²SCAN": 153.8, "LDA": 150.9, "PBE0": 154.9, "ωB97M-V": 156.1, "Hartree–Fock": 160.8, "ZBL": 273.0, "Kr–C": 175.7, "Molière": 226.7}, {"distance_Å": 1.2, "r²SCAN": 94.87, "LDA": 92.25, "PBE0": 95.96, "ωB97M-V": 97.08, "Hartree–Fock": 102.1, "ZBL": 180.6, "Kr–C": 108.4, "Molière": 136.2}, {"distance_Å": 1.3, "r²SCAN": 59.2, "LDA": 56.8, "PBE0": 60.17, "ωB97M-V": 61.13, "Hartree–Fock": 66.09, "ZBL": 121.9, "Kr–C": 67.49, "Molière": 82.36}, {"distance_Å": 1.4, "r²SCAN": 36.4, "LDA": 34.02, "PBE0": 37.16, "ωB97M-V": 38.0, "Hartree–Fock": 42.82, "ZBL": 83.76, "Kr–C": 42.29, "Molière": 50.1}, {"distance_Å": 1.5, "r²SCAN": 21.73, "LDA": 19.53, "PBE0": 22.39, "ωB97M-V": 23.23, "Hartree–Fock": 27.7, "ZBL": 58.46, "Kr–C": 26.65, "Molière": 30.64}, {"distance_Å": 1.6, "r²SCAN": 12.49, "LDA": 10.46, "PBE0": 13.07, "ωB97M-V": 13.91, "Hartree–Fock": 18.02, "ZBL": 41.39, "Kr–C": 16.88, "Molière": 18.82}, {"distance_Å": 1.8, "r²SCAN": 3.188, "LDA": 1.461, "PBE0": 3.597, "ωB97M-V": 4.546, "Hartree–Fock": 7.427, "ZBL": 21.5, "Kr–C": 6.849, "Molière": 7.18}, {"distance_Å": 2.0, "r²SCAN": -0.589, "LDA": -2.092, "PBE0": -0.286, "ωB97M-V": 0.327, "Hartree–Fock": 2.826, "ZBL": 11.59, "Kr–C": 2.815, "Molière": 2.774}, {"distance_Å": 2.2, "r²SCAN": -2.023, "LDA": -3.47, "PBE0": -1.892, "ωB97M-V": -1.174, "Hartree–Fock": 1.245, "ZBL": 6.427, "Kr–C": 1.169, "Molière": 1.082}], "closest_approach": {"about": "The turning point of a head-on collision with that energy in the centre-of-mass frame, by interpolating each method's energies.", "values": [{"energy_eV": 1, "distance_Å": {"r²SCAN": 1.892, "LDA": 1.818, "PBE0": 1.912, "ωB97M-V": 1.951, "ZBL": 2.872, "Kr–C": 2.236, "Molière": 2.217}, "formulas'_errors_in_%_of_r²SCAN's_distance": {"ZBL": 51.8, "Kr–C": 18.1, "Molière": 17.2}, "of_the_methods_but_Hartree–Fock": {"spread_in_%_of_r²SCAN's_distance": 7.0, "against_ZBL": "all stop the atoms closer together"}}, {"energy_eV": 3, "distance_Å": {"r²SCAN": 1.807, "LDA": 1.749, "PBE0": 1.822, "ωB97M-V": 1.854, "Hartree–Fock": 1.987, "ZBL": 2.469, "Kr–C": 1.986, "Molière": 1.983}, "formulas'_errors_in_%_of_r²SCAN's_distance": {"ZBL": 36.6, "Kr–C": 9.9, "Molière": 9.8}, "of_the_methods_but_Hartree–Fock": {"spread_in_%_of_r²SCAN's_distance": 5.8, "against_ZBL": "all stop the atoms closer together"}}, {"energy_eV": 10, "distance_Å": {"r²SCAN": 1.638, "LDA": 1.607, "PBE0": 1.647, "ωB97M-V": 1.664, "Hartree–Fock": 1.734, "ZBL": 2.049, "Kr–C": 1.716, "Molière": 1.731}, "formulas'_errors_in_%_of_r²SCAN's_distance": {"ZBL": 25.1, "Kr–C": 4.8, "Molière": 5.7}, "of_the_methods_but_Hartree–Fock": {"spread_in_%_of_r²SCAN's_distance": 3.5, "against_ZBL": "all stop the atoms closer together"}}, {"energy_eV": 30, "distance_Å": {"r²SCAN": 1.438, "LDA": 1.424, "PBE0": 1.443, "ωB97M-V": 1.448, "Hartree–Fock": 1.482, "ZBL": 1.697, "Kr–C": 1.474, "Molière": 1.504}, "formulas'_errors_in_%_of_r²SCAN's_distance": {"ZBL": 18.0, "Kr–C": 2.5, "Molière": 4.6}, "of_the_methods_but_Hartree–Fock": {"spread_in_%_of_r²SCAN's_distance": 1.7, "against_ZBL": "all stop the atoms closer together"}}, {"energy_eV": 100, "distance_Å": {"r²SCAN": 1.189, "LDA": 1.183, "PBE0": 1.191, "ωB97M-V": 1.194, "Hartree–Fock": 1.205, "ZBL": 1.352, "Kr–C": 1.217, "Molière": 1.261}, "formulas'_errors_in_%_of_r²SCAN's_distance": {"ZBL": 13.7, "Kr–C": 2.4, "Molière": 6.1}, "of_the_methods_but_Hartree–Fock": {"spread_in_%_of_r²SCAN's_distance": 0.9, "against_ZBL": "all stop the atoms closer together"}}, {"energy_eV": 300, "distance_Å": {"r²SCAN": 0.968, "LDA": 0.966, "PBE0": 0.968, "ωB97M-V": 0.969, "Hartree–Fock": 0.972, "ZBL": 1.078, "Kr–C": 0.992, "Molière": 1.046}, "formulas'_errors_in_%_of_r²SCAN's_distance": {"ZBL": 11.4, "Kr–C": 2.5, "Molière": 8.1}, "of_the_methods_but_Hartree–Fock": {"spread_in_%_of_r²SCAN's_distance": 0.4, "against_ZBL": "all stop the atoms closer together"}}, {"energy_eV": 1000, "distance_Å": {"r²SCAN": 0.747, "LDA": 0.746, "PBE0": 0.747, "ωB97M-V": 0.748, "Hartree–Fock": 0.747, "ZBL": 0.816, "Kr–C": 0.761, "Molière": 0.819}, "formulas'_errors_in_%_of_r²SCAN's_distance": {"ZBL": 9.2, "Kr–C": 1.8, "Molière": 9.6}, "of_the_methods_but_Hartree–Fock": {"spread_in_%_of_r²SCAN's_distance": 0.1, "against_ZBL": "all stop the atoms closer together"}}, {"energy_eV": 3000, "distance_Å": {"r²SCAN": 0.57, "LDA": 0.57, "PBE0": 0.57, "ωB97M-V": 0.571, "Hartree–Fock": 0.57, "ZBL": 0.61, "Kr–C": 0.573, "Molière": 0.624}, "formulas'_errors_in_%_of_r²SCAN's_distance": {"ZBL": 7.0, "Kr–C": 0.4, "Molière": 9.3}, "of_the_methods_but_Hartree–Fock": {"spread_in_%_of_r²SCAN's_distance": 0.1, "against_ZBL": "all stop the atoms closer together"}}]}, "momentum_transfer_cross_section": {"about": "The classical scattering integral of 1 − cos θ over the impact area, at that energy in the centre-of-mass frame, by our own quadrature. A calculated curve counts only where it's positive, so the pair's attraction is left out. The nuclear stopping is the energy that the moving atom loses to one at rest, integrated over the impact area, and so is that area times half its loss in a head-on collision. It's for the elements' mean masses, and leaves out electronic stopping.", "values": [{"energy_eV": 100, "area_Å²": {"r²SCAN": 5.03, "LDA": 4.98, "PBE0": 5.06, "ωB97M-V": 5.07, "ZBL": 6.56, "Kr–C": 5.21, "Molière": 5.53}, "formulas'_errors_in_%_of_r²SCAN's_area": {"ZBL": 30.3, "Kr–C": 3.5, "Molière": 9.9}, "nuclear_stopping": {"Hf on Hf": {"energy_in_the_laboratory_eV": 200, "eV_Å²": {"r²SCAN": 503.0, "ZBL": 656.0}}}}, {"energy_eV": 300, "area_Å²": {"r²SCAN": 3.38, "LDA": 3.37, "PBE0": 3.39, "ωB97M-V": 3.4, "ZBL": 4.23, "Kr–C": 3.54, "Molière": 3.88}, "formulas'_errors_in_%_of_r²SCAN's_area": {"ZBL": 25.0, "Kr–C": 4.6, "Molière": 14.7}, "nuclear_stopping": {"Hf on Hf": {"energy_in_the_laboratory_eV": 600, "eV_Å²": {"r²SCAN": 1010.0, "ZBL": 1270.0}}}}, {"energy_eV": 1000, "area_Å²": {"r²SCAN": 2.06, "LDA": 2.06, "PBE0": 2.06, "ωB97M-V": 2.07, "ZBL": 2.49, "Kr–C": 2.15, "Molière": 2.46}, "formulas'_errors_in_%_of_r²SCAN's_area": {"ZBL": 20.5, "Kr–C": 4.2, "Molière": 19.0}, "nuclear_stopping": {"Hf on Hf": {"energy_in_the_laboratory_eV": 2000, "eV_Å²": {"r²SCAN": 2060.0, "ZBL": 2490.0}}}}, {"energy_eV": 3000, "area_Å²": {"r²SCAN": 1.23, "LDA": 1.23, "PBE0": 1.23, "ωB97M-V": 1.23, "ZBL": 1.44, "Kr–C": 1.26, "Molière": 1.48}, "formulas'_errors_in_%_of_r²SCAN's_area": {"ZBL": 16.4, "Kr–C": 2.2, "Molière": 20.4}, "nuclear_stopping": {"Hf on Hf": {"energy_in_the_laboratory_eV": 6000, "eV_Å²": {"r²SCAN": 3700.0, "ZBL": 4310.0}}}}]}, "electronic_states": {"about": "In r²SCAN. The screening is the energy as a share of the bare nuclei's repulsion. The spin is the excess of electrons with one spin over those with the other, or 2S. Where S² is well over S(S + 1), the determinant mixes several spin states, and its spin needn't be the true ground state's. Other methods' spins are given where their lowest configuration's differs. A dipole is positive if the second atom's end is. The next configuration's energy is over the lowest's, and is given only where one that was run lies within 1 eV. It has to differ in its numbers of σ, π, δ or φ electrons, or of doubly filled orbitals.", "values": [{"distance_Å": 0.4, "screening": 0.0528, "electrons": "48 σ, 60 π, 28 δ, 8 φ", "spin": 0, "S²": 0.04, "highest_filled_level_eV": -3.33, "next_configuration_eV": 0.79, "starts_tried": 18}, {"distance_Å": 0.45, "screening": 0.0412, "electrons": "49 σ, 59 π, 28 δ, 8 φ", "spin": 0, "S²": 1.02, "highest_filled_level_eV": -2.76, "spin_in_other_methods": {"LDA": 2, "PBE0": 2, "ωB97M-V": 2, "Hartree–Fock": 2}, "next_configuration_eV": 0.06, "starts_tried": 29}, {"distance_Å": 0.5, "screening": 0.0324, "electrons": "48 σ, 60 π, 28 δ, 8 φ", "spin": 0, "S²": 0.0, "highest_filled_level_eV": -5.03, "starts_tried": 10}, {"distance_Å": 0.6, "screening": 0.0199, "electrons": "48 σ, 60 π, 28 δ, 8 φ", "spin": 0, "S²": 0.95, "highest_filled_level_eV": -5.27, "starts_tried": 11}, {"distance_Å": 0.7, "screening": 0.0124, "electrons": "48 σ, 60 π, 28 δ, 8 φ", "spin": 0, "S²": 0.0, "highest_filled_level_eV": -5.95, "starts_tried": 10}, {"distance_Å": 0.8, "screening": 0.00796, "electrons": "49 σ, 59 π, 28 δ, 8 φ", "spin": 2, "S²": 2.01, "highest_filled_level_eV": -4.95, "spin_in_other_methods": {"ωB97M-V": 0, "Hartree–Fock": 0}, "next_configuration_eV": 0.49, "starts_tried": 12}, {"distance_Å": 0.9, "screening": 0.00518, "electrons": "50 σ, 58 π, 28 δ, 8 φ", "spin": 2, "S²": 2.01, "highest_filled_level_eV": -4.98, "next_configuration_eV": 0.9, "starts_tried": 11}, {"distance_Å": 1.0, "screening": 0.0034, "electrons": "50 σ, 58 π, 28 δ, 8 φ", "spin": 2, "S²": 2.01, "highest_filled_level_eV": -4.51, "next_configuration_eV": 0.9, "starts_tried": 17}, {"distance_Å": 1.1, "screening": 0.00227, "electrons": "50 σ, 58 π, 28 δ, 8 φ", "spin": 2, "S²": 2.01, "highest_filled_level_eV": -4.35, "next_configuration_eV": 0.93, "starts_tried": 17}, {"distance_Å": 1.2, "screening": 0.00153, "electrons": "50 σ, 58 π, 28 δ, 8 φ", "spin": 2, "S²": 2.01, "highest_filled_level_eV": -3.85, "next_configuration_eV": 0.71, "starts_tried": 65}, {"distance_Å": 1.3, "screening": 0.00103, "electrons": "50 σ, 59 π, 27 δ, 8 φ", "spin": 2, "S²": 2.02, "highest_filled_level_eV": -3.35, "next_configuration_eV": 0.09, "starts_tried": 65}, {"distance_Å": 1.4, "screening": 0.000683, "electrons": "50 σ, 60 π, 26 δ, 8 φ", "spin": 0, "S²": 1.01, "highest_filled_level_eV": -3.44, "spin_in_other_methods": {"LDA": 2, "PBE0": 2, "ωB97M-V": 2, "Hartree–Fock": 2}, "next_configuration_eV": 0.22, "starts_tried": 68}, {"distance_Å": 1.5, "screening": 0.000437, "electrons": "50 σ, 60 π, 26 δ, 8 φ", "spin": 0, "S²": 1.01, "highest_filled_level_eV": -3.41, "spin_in_other_methods": {"LDA": 2, "PBE0": 2, "ωB97M-V": 2, "Hartree–Fock": 2}, "next_configuration_eV": 0.44, "starts_tried": 65}, {"distance_Å": 1.6, "screening": 0.000268, "electrons": "50 σ, 60 π, 26 δ, 8 φ", "spin": 0, "S²": 1.01, "highest_filled_level_eV": -3.04, "spin_in_other_methods": {"LDA": 2, "PBE0": 2, "ωB97M-V": 2, "Hartree–Fock": 2}, "next_configuration_eV": 0.43, "starts_tried": 69}, {"distance_Å": 1.8, "screening": 7.69e-05, "electrons": "51 σ, 60 π, 25 δ, 8 φ", "spin": 2, "S²": 2.01, "highest_filled_level_eV": -3.27, "next_configuration_eV": 0.16, "starts_tried": 67}, {"distance_Å": 2.0, "screening": -1.58e-05, "electrons": "51 σ, 60 π, 25 δ, 8 φ", "spin": 2, "S²": 2.03, "highest_filled_level_eV": -3.36, "next_configuration_eV": 0.17, "starts_tried": 68}, {"distance_Å": 2.2, "screening": -5.96e-05, "electrons": "52 σ, 60 π, 24 δ, 8 φ", "spin": 2, "S²": 2.04, "highest_filled_level_eV": -3.69, "next_configuration_eV": 0.36, "starts_tried": 70}]}, "convergence_with_the_basis": [{"distance_Å": 0.6, "r²SCAN_eV": {"double_zeta": 2493.5, "triple_zeta": 2474.1, "quadruple_zeta": 2468.7}, "triple_over_quadruple_in_%": 0.2}, {"distance_Å": 1.0, "r²SCAN_eV": {"double_zeta": 260.0, "triple_zeta": 254.0, "quadruple_zeta": 251.3}, "triple_over_quadruple_in_%": 1.1}, {"distance_Å": 1.4, "r²SCAN_eV": {"double_zeta": 36.79, "triple_zeta": 36.4, "quadruple_zeta": 35.58}, "triple_over_quadruple_in_%": 2.3}, {"distance_Å": 1.8, "r²SCAN_eV": {"double_zeta": 3.24, "triple_zeta": 3.188, "quadruple_zeta": 3.072}, "triple_over_quadruple_in_%": 3.8}], "against_VASP": {"about": "How close VASP's PAW files can come. These are other runs than those above: r²SCAN without spin and with Fermi smearing of 0.3 eV, for the pair and its atoms, so that both codes treat spin and occupations alike. The values are free energies. VASP had its PBE-made files, a cubic box of 11 Å and the stated cutoff. Its error is against PySCF with all electrons, and includes those of its frozen cores, its overlapping spheres, its cutoff and its box, and that of PySCF's basis. The box's reached 3.5% in tests with Cs, at 3 eV. VASP's error is given as a percentage only where the all-electron repulsion is over 3 eV. A null is a run that didn't converge or finish, as VASP's may not where its spheres overlap far.", "values": [{"distance_Å": 1.2, "all_electrons_eV": 94.36, "VASP_eV": {"Hf at 400 eV": 2.884, "Hf_pv at 400 eV": 86.19, "Hf_sv_GW at 900 eV": 106.7}, "error_in_%": {"Hf at 400 eV": -96.9, "Hf_pv at 400 eV": -8.7, "Hf_sv_GW at 900 eV": 13.0}}, {"distance_Å": 1.3, "all_electrons_eV": 58.33, "VASP_eV": {"Hf at 400 eV": -0.629, "Hf_pv at 400 eV": 58.17, "Hf_sv_GW at 900 eV": 68.88}, "error_in_%": {"Hf at 400 eV": -101.1, "Hf_pv at 400 eV": -0.3, "Hf_sv_GW at 900 eV": 18.1}}, {"distance_Å": 1.4, "all_electrons_eV": 35.63, "VASP_eV": {"Hf at 400 eV": -2.638, "Hf_pv at 400 eV": 36.87, "Hf_sv_GW at 900 eV": 42.85}, "error_in_%": {"Hf at 400 eV": -107.4, "Hf_pv at 400 eV": 3.5, "Hf_sv_GW at 900 eV": 20.2}}, {"distance_Å": 1.5, "all_electrons_eV": 21.12, "VASP_eV": {"Hf at 400 eV": -3.629, "Hf_pv at 400 eV": 21.91, "Hf_sv_GW at 900 eV": 25.46}, "error_in_%": {"Hf at 400 eV": -117.2, "Hf_pv at 400 eV": 3.7, "Hf_sv_GW at 900 eV": 20.5}}, {"distance_Å": 1.6, "all_electrons_eV": 11.86, "VASP_eV": {"Hf at 400 eV": -4.007, "Hf_pv at 400 eV": 12.03, "Hf_sv_GW at 900 eV": 14.25}, "error_in_%": {"Hf at 400 eV": -133.8, "Hf_pv at 400 eV": 1.4, "Hf_sv_GW at 900 eV": 20.2}}, {"distance_Å": 1.8, "all_electrons_eV": 2.305, "VASP_eV": {"Hf at 400 eV": -3.953, "Hf_pv at 400 eV": 2.031, "Hf_sv_GW at 900 eV": 2.845}}, {"distance_Å": 2.0, "all_electrons_eV": -1.417, "VASP_eV": {"Hf at 400 eV": -3.734, "Hf_pv at 400 eV": -1.6, "Hf_sv_GW at 900 eV": -1.426}}, {"distance_Å": 2.2, "all_electrons_eV": -2.789, "VASP_eV": {"Hf at 400 eV": -3.603, "Hf_pv at 400 eV": -2.862, "Hf_sv_GW at 900 eV": -2.88}}, {"distance_Å": 2.4, "all_electrons_eV": -3.157, "VASP_eV": {"Hf at 400 eV": -3.415, "Hf_pv at 400 eV": -3.167, "Hf_sv_GW at 900 eV": -3.207}}]}, "notes_on_the_results": {"doubts": ["It has no MP2 or CCSD(T), since these atoms' levels have no common gap under which to freeze their cores and leave few enough electrons."]}, "run_times": ["a free atom's levels in PySCF, in r²SCAN and then Hartree–Fock, to choose its frozen core (1 atoms): 20 s on 16 vCPUs (AMD EPYC).", "all-electron runs of a free atom in PySCF: a search of its configurations in r²SCAN, and then LDA, PBE0, ωB97M-V, Hartree–Fock (1 atoms): 513 s on 16 vCPUs (AMD EPYC).", "all-electron runs of the pair at each distance in PySCF: a search of its configurations in r²SCAN, and then LDA, PBE0, ωB97M-V, Hartree–Fock (2 atoms): 23,573 s on 32 vCPUs (AMD EPYC).", "a search of the pair's configurations, in all-electron Hartree–Fock in PySCF (2 atoms): 14,141 s on 32 vCPUs (AMD EPYC).", "all-electron runs of a free atom in PySCF, from each high-spin filling of its s and d orbitals: r²SCAN, LDA, PBE0, ωB97M-V, Hartree–Fock (1 atoms): 257 s on 16 vCPUs (Intel Xeon).", "all-electron r²SCAN single points without spin in PySCF, of the pair and its atoms (2 atoms): 695 s on 16 vCPUs (AMD EPYC)."]}